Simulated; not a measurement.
{"formula": "Pt3Ge2", "space_group": "Cmcm", "property": "phonon spectrum", "method": {"name": "harmonic phonons by finite displacements in r²SCAN", "program": "Our DFT code for the forces and phonopy 4.13 for the interpolation, with our own scripts for the force constants and sums", "known_error": "In our tests of r²SCAN, 11 of 136 crystals with a measured structure had an imaginary mode, and in 7 crystals whose lowest mode was at 20i to 73i cm⁻¹, VASP's lay within 9 cm⁻¹ of it."}, "notes": ["The force constants are from frozen waves at 14 distinct wavevectors, on a superlattice that is at least 13 Å across.", "The electrons are smeared by 0.15 eV, which weakens any anomaly that comes from the Fermi surface.", "The zone's boundary is listed only where a wave doubles the cell.", "In a metal an imaginary mode can depend on the functional: in our test on a compound without moments, one of about 70i cm⁻¹ in r²SCAN was a real 75 in PBEsol.", "The k-points can move a metal's low modes far: in our tests a denser mesh raised one by half in one metal, and made a large imaginary one real in another.", "The dispersion's lines are in the reciprocal axes of the conventional cell, and run from Γ up to the wave that doubles the primitive cell. A point with * is interpolated, which is least sure for the lowest branches, and can make a real mode imaginary.", "A negative frequency is an imaginary one.", "Wavevectors q are in the reciprocal axes of the conventional cell. After ≡ comes the shortest equivalent one.", "The values leave out spin–orbit coupling.", "The remaining notes are on the crystal's structure and ground state.", "A measured crystal that otherwise matches it is reported with a distortion to a lower symmetry, which the calculated one lacks."], "caution": "Some of these results are doubtful; see the notes after them.", "structure": {"cell": {"a": 3.478, "b": 12.236, "c": 7.606}, "sites": [["Pt", "4c", 0, 0.4653, 0.25], ["Pt", "8f", 0, 0.34, 0.5585], ["Ge", "4a", 0, 0, 0], ["Ge", "4c", 0, 0.2566, 0.25]], "relaxed_in": "r²SCAN", "starting_structure": "a calculated one from the Materials Project"}, "values": {"has_imaginary_modes": true, "most_imaginary_frequency_cm-1": -46, "most_imaginary_at": "q = (1/2, 0, 0)", "highest_frequency_cm-1": 241, "optical_frequencies_at_gamma_cm-1": [48, 59, 63, 69, 75, 76, 86, 87, 102, 105, 117, 122, 141, 141, 148, 151, 155, 157, 163, 170, 172, 172, 181, 211, 217, 218, 236], "frequencies_at_zone_boundary_cm-1": {"q = (1/2, 1/2, 0)": [-45, 30, 56, 57, 60, 61, 64, 67, 84, 92, 94, 105, 106, 117, 118, 124, 129, 136, 142, 146, 149, 150, 195, 200, 203, 206, 213, 218, 220, 232], "q = (1/2, 1/2, 1/2)": [30, 30, 44, 44, 67, 67, 75, 75, 79, 79, 100, 100, 113, 113, 122, 122, 133, 133, 141, 141, 151, 151, 197, 197, 209, 209, 219, 219, 221, 221], "q = (1, 0, 0) ≡ (0, 1, 0)": [40, 43, 50, 55, 59, 59, 61, 73, 77, 82, 86, 89, 102, 105, 108, 115, 146, 152, 159, 160, 167, 167, 172, 173, 175, 178, 206, 215, 215, 241], "q = (0, 0, 1/2)": [40, 40, 44, 44, 50, 50, 81, 81, 84, 84, 87, 87, 111, 111, 126, 126, 141, 141, 154, 154, 167, 167, 171, 171, 173, 173, 212, 212, 227, 227], "q = (1, 0, 1/2) ≡ (0, 1, 1/2)": [44, 44, 53, 53, 60, 60, 60, 60, 74, 74, 98, 98, 103, 103, 127, 127, 141, 141, 160, 160, 169, 169, 172, 172, 172, 172, 209, 209, 228, 228]}, "dispersion_cm-1": {"(ζ, 0, 0)": {"ζ = 0": [0, 0, 0, 48, 59, 63, 69, 75, 76, 86, 87, 102, 105, 117, 122, 141, 141, 148, 151, 155, 157, 163, 170, 172, 172, 181, 211, 217, 218, 236], "ζ = 1/2": [-46, 23, 48, 59, 60, 63, 64, 79, 80, 85, 96, 103, 107, 111, 120, 124, 132, 136, 141, 146, 149, 150, 196, 199, 203, 205, 213, 219, 220, 232], "ζ = 1": [40, 43, 50, 55, 59, 59, 61, 73, 77, 82, 86, 89, 102, 105, 108, 115, 146, 152, 159, 160, 167, 167, 172, 173, 175, 178, 206, 215, 215, 241]}, "(0, ζ, 0)": {"ζ = 0": [0, 0, 0, 48, 59, 63, 69, 75, 76, 86, 87, 102, 105, 117, 122, 141, 141, 148, 151, 155, 157, 163, 170, 172, 172, 181, 211, 217, 218, 236], "ζ = 1/2": [23, 29, 47, 54, 59, 61, 62, 69, 79, 81, 84, 98, 100, 109, 114, 132, 147, 152, 155, 161, 161, 161, 171, 172, 173, 180, 212, 213, 216, 238], "ζ = 1": [40, 43, 50, 55, 59, 59, 61, 73, 77, 82, 86, 89, 102, 105, 108, 115, 146, 152, 159, 160, 167, 167, 172, 173, 175, 178, 206, 215, 215, 241]}, "(0, 0, ζ)": {"ζ = 0": [0, 0, 0, 48, 59, 63, 69, 75, 76, 86, 87, 102, 105, 117, 122, 141, 141, 148, 151, 155, 157, 163, 170, 172, 172, 181, 211, 217, 218, 236], "ζ = 1/4*": [21, 23, 48, 48, 53, 59, 63, 74, 77, 85, 95, 99, 101, 121, 124, 131, 141, 144, 149, 160, 162, 165, 168, 171, 172, 179, 210, 215, 220, 233], "ζ = 1/2": [40, 40, 44, 44, 50, 50, 81, 81, 84, 84, 87, 87, 111, 111, 126, 126, 141, 141, 154, 154, 167, 167, 171, 171, 173, 173, 212, 212, 227, 227]}}, "density_of_states": {"bin_width_cm-1": 20, "percent_of_modes": [0, 3, 12, 14, 8, 11, 9, 12, 7, 8, 11, 5, 0], "percent_imaginary": 0.5}, "mean_frequency_cm-1": null, "zero_point_energy_meV_per_atom": null, "vibrational_entropy_J_per_K_mol_atoms": null, "isochoric_heat_capacity_J_per_K_mol_atoms": null}, "ground_state": {"method": "r²SCAN", "program": "our DFT code", "energy_above_hull_meV_per_atom": 10, "magnetic_order": "none"}, "notes_on_the_results": {"notes": ["The imaginary modes weren't calculated again with more k-points, although too few can make one where the bands are steep.", "There are imaginary modes at 2 of the 14 wavevectors that were calculated. The lowest calculated mode is 46i cm⁻¹ at q = (1/2, 0, 0). It has 72% of its kinetic energy on Pt and 28% on Ge. So the crystal, as calculated, would distort at 0 K, unless zero-point motion prevents it. Heat can make such a structure stable, which harmonic phonons can't show.", "The sums over the modes don't count as values, since they need every mode to be real. With every imaginary mode, which is 0.5% of all, taken as a real one of the same size, the sums over the zone give a mean frequency of 126 cm⁻¹, a zero-point energy of 23.5 meV per atom, and at 298 K an entropy of 41.0 and a heat capacity of 24.0 J/(K·mol of atoms)."]}, "run_times": {"this_property": ["Our DFT code, r²SCAN single point (10 atoms, 640 k-points): 39 s on 4 vCPUs (AMD EPYC).", "Our DFT code, r²SCAN single point, 99 runs: from 24 s (10 atoms, 640 k-points) to 4.5 min (40 atoms, 160 k-points) on 16 vCPUs (AMD EPYC), summing to 4.0 h.", "phonopy, phonon spectrum and thermal properties from given force constants (10 atoms): 2 s on 4 vCPUs (AMD EPYC).", "phonopy, phonon density of states from given force constants (10 atoms): 2 s on 4 vCPUs (AMD EPYC).", "phonopy, phonon dispersion from given force constants (10 atoms): 2 s on 4 vCPUs (AMD EPYC).", "Together these used 64 vCPU-hours."]}}